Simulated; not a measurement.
{"formula": "KAg2UCl8", "space_group": "P-1", "property": "refractive index and optical absorption", "method": {"name": "r²SCAN+U by independent particles, moved to HSE06's gap, without excitons, local fields, phonons or spin–orbit coupling", "program": "dft", "known_error": "We have no test on magnets, and in our tests on 54 other crystals with direct gaps over 1.2 eV, it missed the refractive index measured below the gap by 3% on average."}, "notes": ["Spin–orbit coupling, which is left out, splits a partly filled f shell, and may change the gap and this spectrum markedly.", "The onsets share the error of HSE06's gap. We have no test on such magnets, and in our tests on four magnetic dioxides of actinides HSE06 missed the measured gap by 0.3 eV on average.", "Coordinates of k are in the reciprocal axes of the conventional cell.", "The remaining notes are on the crystal's structure and ground state.", "The ground state's moments on uranium are the spins alone, without the orbital moments that spin–orbit coupling brings. The real moments on uranium, and their order, may be quite different, or they may vanish.", "In our tests on UO₂, CeO₂ and CeF₃, the gap in r²SCAN+U was about 1 to 3 eV too narrow (against the measured gaps in Chen and Kaltsoyannis, J. Phys. Chem. C 126, 11426, 2022; Lukens et al., Chemical Science, 2023; and Itoh et al., Journal of Luminescence, 2009).", "r²SCAN+U can choose the wrong magnetic order, or give one to a crystal that really has none."], "caution": "Some of these results are doubtful; see the notes after them.", "structure": {"cell": {"a": 6.298, "b": 6.958, "c": 9.175, "alpha": 110.11, "beta": 92.49, "gamma": 97.95}, "sites": [["K", "1a", 0, 0, 0], ["Ag", "2i", 0.4687, 0.3321, 0.8157], ["U", "1b", 0, 0, 0.5], ["Cl", "2i", 0.1012, 0.7505, 0.2429], ["Cl", "2i", 0.1572, 0.8053, 0.6525], ["Cl", "2i", 0.3583, 0.2396, 0.5298], ["Cl", "2i", 0.4481, 0.2652, 0.0645]], "relaxed_in": "r²SCAN+U (U = 1 eV on uranium)", "starting_structure": "a calculated one from the Alexandria database"}, "values": {"refractive_index_at_long_wavelengths": 1.87, "electronic_permittivity": 3.5, "refractive_index_at_589_nm": 1.88, "refractive_index_at_589_nm_by_polarisation": {"at 50° from a": 1.84, "at 20° from b": 1.84, "at 41° from a": 1.98}, "birefringence_at_long_wavelengths": 0.173, "birefringence_at_589_nm": 0.138, "abbe_number": null, "onset_of_direct_absorption_at_1_per_μm_eV": 1.61, "onset_above_band_gap_eV": 0.01, "onset_of_direct_absorption_at_10_per_μm_eV": 2.82, "direct_absorption_at_589_nm_per_μm": 2.5, "efficiency_of_an_ideal_solar_cell_0.5_μm_thick_by_direct_absorption_percent": 29.3}, "ground_state": {"method": "r²SCAN+U", "program": "dft", "energy_above_hull_meV_per_atom": 64, "magnetic_order": "ferromagnetic", "kind_of_order_is_decided_in_this_method": false}, "notes_on_the_results": {"notes": ["Every transition is moved up by 1.02 eV, which makes the least direct gap 1.60 eV, as in HSE06. That is also its band gap.", "The transition across r²SCAN+U's least direct gap, at the zone-boundary point k = (0, 0, 0.5), is weak: its Kane energy 2|p|²/m is 0.08 eV, as a mean over polarisations. No transition at that point up to 3.0 eV higher has a mean Kane energy of 1 eV.", "Some polarisation reaches 1 per μm at 1.60 eV, and at 2.31 eV all of them do, a spread of 0.71 eV. The first polarisation lies at 49° from b and the last at 25° from b, 72° apart.", "Up to 9 eV, the mean ε₂, smoothed by 0.1 eV, has 6 peaks, of which the lowest in energy and the most prominent are 1.1 at 1.8 eV, 1.1 at 2.8 eV, 2.7 at 6.2 eV and 3.3 at 8.3 eV.", "Light of 589 nm lies above the direct gap, so the index there is the real part of a complex one, which we haven't tested and which can change fast with the wavelength. The mean index rises by 0.0889 from 656 to 486 nm, for an Abbe number of 9.9, which doesn't count, since the crystal absorbs at or near those wavelengths.", "Sunlight (AM1.5G) offers 25.4 mA/cm² above the band gap of 1.60 eV, of which a film 500 nm thick on a mirror, with no reflection at its front, absorbs 24.4. With only the radiative loss of a perfect absorber with that gap, a film's efficiency would be 29.3%. That is as uncertain as the absorption near the edge.", "The shift exceeds the gap that it corrects, so the strength of the absorption near the edge is uncertain. Where that absorption is strong, the index is uncertain too, even at long wavelengths. In a magnet one shift for all transitions is crude, and those within an ion's own shell, which colour many such crystals, are missing. With uranium, spin–orbit coupling could lower the edge by anything from almost nothing to about 1.2 eV, and no value from this spectrum is corrected for that. If p, d or f levels of uranium form a band edge, spin–orbit coupling mixes them, which can brighten a weak or forbidden transition, though not one that parity forbids, and can shrink the spread between polarisations. r²SCAN+U misplaces the f levels of uranium, so the transitions from or to them are unreliable.", "The remaining notes are on the crystal's structure and ground state.", "The magnetic order is undecided, since the lowest states are too close to rank with confidence.", "The gap depends on the order: in r²SCAN+U and on the same k-points, another state, with opposed spins and no net moment, has a gap that is 0.05 eV wider."]}, "run_times": {"this_property": ["HSE06 single point with band energies, 2 runs (12 atoms, 24 k-points, bands at 5 k-points, spin-polarised): 6.0 to 7.8 min each on 16 vCPUs (Intel Xeon).", "PBEsol+U single point, 2 runs (12 atoms, 12 k-points, spin-polarised): 24 to 32 s each on 4 vCPUs (Intel Xeon).", "PBEsol+U search for the lowest filling of the orbitals (12 atoms, 12 k-points, spin-polarised, light settings): 3.6 min on 4 vCPUs (Intel Xeon).", "r²SCAN+U single point with independent-particle optics, 2 runs (12 atoms, 144 k-points, spin-polarised): 2.1 min (1 k-point for the optics, 32 empty bands) and 25 min (77 empty bands, k·p interpolation between the k-points) on 16 vCPUs (Intel Xeon).", "Together these used 11 vCPU-hours."]}}